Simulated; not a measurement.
{"defect": "a vacancy of O", "place": "9.2 Å from the electrode's outer plane at interface 2, in the monoclinic HfO₂", "stack": "monoclinic HfO₂(010) between TiN(001) electrodes with 7.5 more O per nm²", "series": ["A vacancy of O (3-fold in the interior), in a stack of monoclinic HfO₂(010) between TiN(001) electrodes with 7.5 more O per nm², by its depth", "A vacancy of O in the middle of the oxide, for monoclinic HfO₂ between electrodes, by the electrode"], "model": "The clean cell has 304 atoms and an area of 107 Å², with sides of 10.6 and 10.7 Å. It repeats the electrode and the oxide with no vacuum, so it's a shorted capacitor with two interfaces, whose outer planes of metal are 21.9 Å apart. The electrode is 5 atomic planes of rock-salt TiN(001). It's strained by +2.5% and −3.0% in the plane, to fit the oxide, which has r²SCAN's lattice. The oxide has 8 O atoms beyond its formula for each interface. From interface 1 to 2, its planes of 8 cations have 16, 16, 16, 16, 16, 16, 16 and 16 O atoms before, between and after them. The learned potential PET-MAD annealed its faces from 2200 K, with springs that kept the electrode whole and the layers from mixing. r²SCAN took the lowest of 3 such stacks, tried 14 local disturbances on it (none of the last round lowered it by over 0.06 eV), and relaxed its atoms and period. It is one model, and a real interface has many structures.", "method": "Plane-wave PAW DFT, with waves that fade out about a cutoff of 510 eV and end at 561, a shifted 2×2×1 k-mesh and 0.2 eV of Gaussian smearing, extrapolated to none. The meta-GGA r²SCAN and the screened hybrid HSE06 each relaxed all the atoms, and the meta-GGA LAK is a single point on r²SCAN's structures. Each functional's last run had a search for lower electronic states, and a free spin unless a note says otherwise. A hybrid gives the oxide the widest gap of these, and is the least suited to the metal. The learned potential PET-MAD relaxed 9 starts at this site. r²SCAN relaxed 2 of the resulting forms and the unrelaxed site, and then the lowest with its ions moved as for a higher and a lower charge. HSE06 began from r²SCAN's lowest, from any near rival of another charge, from the unrelaxed site, and with those moves if a level lay near the Fermi level. Before r²SCAN's lowest form was chosen, another learned potential relaxed 64 distortions of the best so far, which gave no new form to try. The lattice is the clean stack's. Every formation energy includes r²SCAN's step to a 4×4×1 mesh, which is −0.04 eV. The oxide's band edges are its bulk's in the same functional, lined up by the potential at its inner atoms. The cell is neutral, so any charge on the defect comes from the electrodes, whose Fermi level sets it. Every value is for this cell's 9.4 × 10¹³ defects per cm², with no correction to a lone defect. Inside the oxide that density favours smaller charges, lowers a positive defect's levels and raises a negative one's. No value has vibrations or temperature.", "known_errors": "Against 10 measured barriers for electrons, in stacks with stoichiometric interfaces, HSE06 was 1.34 eV off on average (42% of their size), mostly too low. That failed our check, as it did no better between like cases than predicting no change. Against 8 measured barriers for electrons, in stacks with oxidised interfaces, HSE06 was 0.80 eV off on average (25% of their size), mostly too low. That failed our check, as it did no better between like cases than predicting no change. A defect's shift of the barrier had the measured sign in 9 of 9 cases in HSE06, as a median over sites, though 7 of those medians were under 0.1 eV. No formation energy or size of a shift was checked. Where this model's barriers differ from a real gate's, a defect inside the oxide can take another charge there, and its energy differs by about its charge times that. In r²SCAN, doubling the cell's area (at one k-point) lowered the formation energies of charged defects inside the oxide by 0.07 to 0.21 eV in HfO₂ (four cases, averaging 3.5% of their mean size) and by 0.4 to 0.5 eV in SiO₂ (three, 23%). It moved two in amorphous Al₂O₃ by −0.1 and +0.7 eV, the second of which had rebuilt the small cell's glass, and two at an interface by up to 0.06 eV. A harder search, from other random starts, agreed within 0.02 eV in 22 of 23 sampled cases, and lowered one O vacancy in a glass by 1.4 eV (23%). Both used only PET-MAD. Further starts from another learned potential lowered 5 of 50 cases by over 0.1 eV, by a median of 0.4 eV (19%) and up to 4.8, and the method says whether this case had those. No search annealed, so a lower form can still be missed, above all in a glass.", "notes": ["In HSE06 charge +2 is only 0.19 eV higher, and may well be the lower for a lone defect.", "In LAK charge +2 is only 0.23 eV higher, and may well be the lower for a lone defect.", "In r²SCAN charge +2 is only 0.07 eV higher, and may well be the lower for a lone defect."], "conventions": "A formation energy exchanges atoms with O₂ molecules. Edges and peaks count from the Fermi level, and the near atoms' places from the defect, with z rising through the oxide from interface 1 to 2. The barrier runs from the Fermi level to the oxide's conduction edge, and HSE06's is for its own relaxed stack. The bands' shift fades towards a far electrode because the two are shorted. A peak is one in the density of Kohn–Sham states on the oxide's atoms near the defect, between −5 and +2.8 eV, and isn't a charge transition level. An orbital of both spins that lay wholly on those atoms would count as two states. The defect's charge state counts from the clean site, and is inferred from the count of electrons, the spin and the electrode's gain of Bader electrons, where those agree. Other charge states are given if they were found within 0.7 eV in r²SCAN, or 0.35 in HSE06. The electrode's gain is a tenth to four fifths of the charge, since the oxide's polarisation offsets part of it, and its outer layer can take part. The energy of moving this site's O atom elsewhere is the vacancy's formation energy plus that of the O in its new place, in a separate cell with r²SCAN's structure, so the two don't interact. A negative scavenging energy means that the electrode's interior would take it. An O that is added at the interface often takes another's site and pushes that one along it or into the oxide, so its energy depends on this model's structure.", "the_site_in_the_clean_stack_in_r²SCAN": [{"atom": "O224", "bonds_angstrom": ["Hf 2.04", "Hf 2.04", "Hf 2.13"], "bader_charge": -1.34}], "formation_energy_eV": {"HSE06": 6.0, "LAK": 6.22, "r²SCAN": 6.2}, "inferred_charge_state": {"HSE06": "+1", "LAK": "+1", "r²SCAN": "+1"}, "other_charge_states_found_eV_higher": {"HSE06": {"+2": 0.19}, "LAK": {"+2": 0.23}, "r²SCAN": {"+2": 0.07}}, "scavenging_energies_eV": {"on an inner site of the electrode's N, which is pushed towards the interface or into it": {"HSE06": 5.42, "LAK": 5.65, "r²SCAN": 5.5}, "in a vacancy of N that the electrode already has": {"HSE06": 1.25, "LAK": 1.04, "r²SCAN": 1.01}}, "moving_its_O_to_the_nearer_interface_eV": {"HSE06": 3.73, "LAK": 3.97, "r²SCAN": 3.89}, "electron_barrier_of_the_clean_interface_eV": {"HSE06": 2.16, "LAK": 2.04, "r²SCAN": 1.93}, "agreement_of_the_functionals": {"formation_energy": "the same sign in all, with a spread of 0.22 eV, or 4% of its mean size"}, "relaxed_structure": {"HSE06": {"bonds_angstrom": {"Hf207": {"O199": 2.03, "O191": 2.11, "O211": 2.11, "O195": 2.12, "O217": 2.15, "O213": 2.17}, "Hf232": {"O247": 2.02, "O242": 2.08, "O236": 2.11, "O219": 2.13, "O237": 2.19, "O216": 2.24}, "Hf228": {"O236": 2.03, "O212": 2.05, "O240": 2.09, "O213": 2.12, "O243": 2.18, "O218": 2.21}}, "distances_across_the_vacancy_angstrom": {"Hf232–Hf228": {"now": 3.42, "clean": 3.3}, "Hf207–Hf228": {"now": 3.59, "clean": 3.43}, "Hf207–Hf232": {"now": 4.07, "clean": 3.89}}, "largest_move_of_a_host_atom_angstrom": {"within 5 Å": 0.19, "beyond": 0.1}, "near_atoms_angstrom": {"Hf207": [0.98, -1.09, -1.55], "Hf232": [0.04, 1.8, 1.15], "Hf228": [-1.77, -1.07, 0.76], "O213": [-0.48, -2.25, -0.45], "O236": [-1.63, 0.67, 1.78], "O211": [2.54, 0.05, -0.69], "O212": [-2.6, 0.0, -0.78], "O199": [0.88, 0.69, -2.52], "O247": [0.98, 0.67, 2.53], "O243": [-0.31, -1.89, 2.16], "O219": [1.28, 2.63, -0.36], "O216": [-1.34, 2.59, -0.41], "O217": [2.16, -2.43, -0.35], "O195": [-0.34, -1.94, -2.98], "Hf229": [0.91, -3.29, 1.14], "Hf204": [-2.63, 1.73, -1.91], "Hf203": [2.65, 1.74, -1.89], "O218": [-3.14, -2.43, -0.32], "O242": [-1.19, 3.1, 2.22], "O237": [1.46, 3.13, 2.15], "O240": [-2.97, -1.93, 2.24], "O191": [2.3, -1.9, -2.98]}}, "r²SCAN": {"bonds_angstrom": {"Hf207": {"O199": 2.03, "O191": 2.11, "O211": 2.11, "O195": 2.12, "O217": 2.15, "O213": 2.16}, "Hf232": {"O247": 2.01, "O242": 2.08, "O236": 2.12, "O219": 2.12, "O237": 2.19, "O216": 2.23}, "Hf228": {"O236": 2.03, "O212": 2.05, "O240": 2.09, "O213": 2.12, "O243": 2.18, "O218": 2.22}}, "distances_across_the_vacancy_angstrom": {"Hf232–Hf228": {"now": 3.42, "clean": 3.3}, "Hf207–Hf228": {"now": 3.57, "clean": 3.42}, "Hf207–Hf232": {"now": 4.05, "clean": 3.89}}, "largest_move_of_a_host_atom_angstrom": {"within 5 Å": 0.18, "beyond": 0.07}}}, "other_minima_without_the_electronic_search": {"HSE06": [{"eV_higher": 0.08, "spin_in_the_oxide_muB": 1.0}, {"eV_higher": 0.19}], "r²SCAN": [{"eV_higher": 0.07}]}, "electrons": {"HSE06": {"oxide_edges_nearest_the_defect_in_the_clean_stack_eV": {"valence": -3.52, "conduction": 2.16}, "those_edges_as_the_layer_of_defects_shifts_them_eV": {"valence": -3.88, "conduction": 1.8}, "peaks_that_it_adds_in_that_gap": [{"eV": -0.97, "state": "filled", "states_on_the_near_atoms": 0.9, "mostly_on": ["Hf232", "Hf207", "Hf228"]}, {"eV": 1.17, "state": "empty", "states_on_the_near_atoms": 0.8, "mostly_on": ["Hf232", "Hf228", "Hf207"]}], "bader_electrons_gained_by_the_electrode": 0.38, "bader_charges": {"Hf207": 2.63, "Hf232": 2.45, "Hf228": 2.57}, "their_changes_from_the_clean_stack": {"Hf207": -0.14, "Hf232": -0.32, "Hf228": -0.21}, "spin_on_the_near_atoms_muB": 0.9, "shift_of_the_oxide's_bands_eV_by_distance_from_that_interface": {"4 Å": -0.2, "8 Å": -0.33, "12 Å": -0.34, "15 Å": -0.25, "18 Å": -0.15}}, "LAK": {"oxide_edges_nearest_the_defect_in_the_clean_stack_eV": {"valence": -2.76, "conduction": 2.04}, "those_edges_as_the_layer_of_defects_shifts_them_eV": {"valence": -3.1, "conduction": 1.7}, "peaks_that_it_adds_in_that_gap": [{"eV": -0.74, "state": "filled", "states_on_the_near_atoms": 0.9, "mostly_on": ["Hf232", "Hf207", "Hf228"]}, {"eV": 0.94, "state": "empty", "states_on_the_near_atoms": 0.9, "mostly_on": ["Hf232", "Hf207", "Hf228"]}], "bader_electrons_gained_by_the_electrode": 0.36, "bader_charges": {"Hf207": 2.62, "Hf232": 2.45, "Hf228": 2.57}, "their_changes_from_the_clean_stack": {"Hf207": -0.16, "Hf232": -0.33, "Hf228": -0.21}, "spin_on_the_near_atoms_muB": 0.89, "shift_of_the_oxide's_bands_eV_by_distance_from_that_interface": {"4 Å": -0.18, "8 Å": -0.31, "12 Å": -0.32, "15 Å": -0.23, "18 Å": -0.12}}, "r²SCAN": {"oxide_edges_nearest_the_defect_in_the_clean_stack_eV": {"valence": -2.65, "conduction": 1.93}, "those_edges_as_the_layer_of_defects_shifts_them_eV": {"valence": -2.98, "conduction": 1.6}, "peaks_that_it_adds_in_that_gap": [{"eV": -0.55, "state": "filled", "states_on_the_near_atoms": 0.9, "mostly_on": ["Hf232", "Hf207", "Hf228"]}, {"eV": 1.0, "state": "empty", "states_on_the_near_atoms": 0.8, "mostly_on": ["Hf232", "Hf228", "Hf207"]}], "bader_electrons_gained_by_the_electrode": 0.34, "bader_charges": {"Hf207": 2.57, "Hf232": 2.42, "Hf228": 2.52}, "their_changes_from_the_clean_stack": {"Hf207": -0.16, "Hf232": -0.3, "Hf228": -0.21}, "spin_on_the_near_atoms_muB": 0.89, "shift_of_the_oxide's_bands_eV_by_distance_from_that_interface": {"4 Å": -0.18, "8 Å": -0.3, "12 Å": -0.31, "15 Å": -0.22, "18 Å": -0.11}}}, "run_times": ["search of the defect's forms with the learned potential PET-MAD, 5 runs (303 to 305 atoms): 111 to 562 s each on 16 vCPUs (AMD EPYC, Intel Xeon).", "relaxation with r²SCAN, 20 runs (303 to 305 atoms): 142 to 1,295 s each on 16 vCPUs (AMD EPYC, Intel Xeon).", "single point with r²SCAN, 12 runs (303 to 305 atoms): 286 to 2,208 s each on 32 vCPUs (AMD EPYC).", "relaxation with r²SCAN, 5 runs (303 atoms): 1,404 to 2,052 s each on 32 vCPUs (AMD EPYC, Intel Xeon).", "relaxations with a learned potential, and not DFT, 5 runs (303 to 305 atoms): 11 to 12 s each on one shared H100.", "single point with r²SCAN (303 atoms): 100 s on one H200.", "single point with HSE06, 8 runs (303 to 305 atoms): 387 to 1,421 s each on one H200.", "relaxation with HSE06, 6 runs (303 to 304 atoms): 57 to 401 s each on one H200.", "single point with LAK, 7 runs (303 to 305 atoms): 719 to 2,283 s each on 32 vCPUs (AMD EPYC).", "survey of an interstitial's places with the learned potential PET-MAD, 2 runs (305 atoms): 151 to 242 s each on 16 vCPUs (Intel Xeon).", "single point with PBEsol, 5 runs (303 to 305 atoms): 434 to 778 s each on 32 vCPUs (AMD EPYC, Intel Xeon)."]}